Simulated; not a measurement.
{"formula": "VCoIrAl", "space_group": "F-43m", "property": "orbital make-up of the electronic states", "method": {"name": "r²SCAN, with Löwdin's projections of the states", "program": "our DFT code", "known_error": "In our tests on 61 crystals, our DFT code and VASP agreed within 0.05 eV on a centre and 1 point on a share nine times in ten, but another choice of orbitals often changes a share by 10 to 60% of itself, and typically moves a centre by 0.1 eV, or by 0.3 for an early metal's d and 0.7 for a metal's p."}, "notes": ["Our DFT code projects the states on free atoms' orbitals, made orthogonal by Löwdin's method, and our own script averages over energy, so counts and shares are approximate.", "A shell's centre is the mean energy of the middle 80% of its filled states, over all its element's atoms, and its marks are the means around their 10% and 90% points. Its count includes its share of the bonds, so a formally empty shell has one too.", "Energies are from the Fermi level, and states are counted down to −12 eV, or −17 for V 3d and Al 3p. A shell may have gaps between its marks, so its centre is a mean and needn't be a level. Weight in a distant band can pull a mark far out, and the centre too.", "Densities of states are of both spins, and are converged to about 5%, except beside narrow peaks and in dips. Those at the Fermi level are averaged over about 0.1 eV, so beside a steep edge they take in its tail.", "The rest of the states lies in shells that aren't named, such as most elements' outer s, or in no orbital, as between the atoms. Most metals' empty p shells aren't projected on, so their neighbours' counts and shares take in part of that weight.", "These states are calculated without spin–orbit coupling, which would split Ir 5d.", "The remaining notes are on the crystal's structure and ground state.", "r²SCAN can give a metal moments that are too large, or that the real one lacks, and can choose the wrong order."], "caution": "Some of these results are doubtful; see the notes after them.", "values": {"filled_shells": {"V 3d": {"electrons_per_atom": 3.9, "centre_eV": -2.45, "lower_mark_eV": -5.3, "upper_mark_eV": -0.3}, "Co 3d": {"electrons_per_atom": 7.8, "centre_eV": -2.22, "lower_mark_eV": -4.3, "upper_mark_eV": -0.8}, "Ir 5d": {"electrons_per_atom": 8.0, "centre_eV": -3.82, "lower_mark_eV": -5.6, "upper_mark_eV": -1.7}, "Al 3p": {"electrons_per_atom": 2.6, "centre_eV": -4.02, "lower_mark_eV": -6.8, "upper_mark_eV": -1.1}}, "states_at_the_fermi_level_per_eV_per_atom": 0.25, "mean_states_per_eV_per_atom_in_ranges_from_the_fermi_level": {"−1.5 to 0 eV": 0.83, "−0.3 to 0 eV": 0.67, "0 to 0.3 eV": 0.098, "0 to 1.5 eV": 0.79}, "shares_at_the_fermi_level_percent": {"V 3d": 56, "Co 3d": 18, "Ir 5d": 13, "Al 3p": 9, "the rest": 4}, "states_at_the_fermi_level_per_eV_per_atom_of_its_element": {"V 3d": 0.56, "Co 3d": 0.19, "Ir 5d": 0.13, "Al 3p": 0.094}}, "structure": {"cell": {"a": 5.916}, "sites": [["V", "4a", 0, 0, 0], ["Co", "4c", 0.25, 0.25, 0.25], ["Ir", "4d", 0.75, 0.75, 0.75], ["Al", "4b", 0.5, 0.5, 0.5]], "relaxed_in": "r²SCAN", "starting_structure": "a calculated one from the Open Quantum Materials Database"}, "ground_state": {"method": "r²SCAN", "program": "our DFT code", "energy_above_hull_meV_per_atom": 0, "magnetic_order": "ferromagnetic"}, "notes_on_the_results": {"notes": ["Averaged over about 0.1 eV, the curve that gives the ranges' means has 0.443 at its own Fermi level, so the figures at the Fermi level depend much on how the states are smeared and sampled.", "Within 1.5 eV of the Fermi level the density of states, per eV and atom and averaged over about 0.1 eV, is highest (1.89) at the upper end of that range. Within 1.5 eV of the Fermi level it is lowest (0.091) at +0.20 eV."]}, "run_times": {"this_property": ["Our DFT code, r²SCAN single point with density of states (4 atoms, 10×10×10 k-mesh, 19×19×19 k-mesh for the density of states, spin-polarised): 47 s on 4 vCPUs (AMD EPYC)."]}}